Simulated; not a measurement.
{"formula": "AgScHfS4", "space_group": "Imma", "property": "large polarons", "method": {"name": "r²SCAN, by Fröhlich's model and Feynman's solution of it, from the band masses, the Born charges and the vibrations at Γ", "program": "dft", "known_error": "In our tests on six simple semiconductors and halides, the electrons' coupling lay within 20% of the value that follows from measurements in five (listed by Devreese, arXiv:cond-mat/0004497) and was half of it in CuCl (whose measured phonon we took from memory), and holes, edges of d or f bands and compounds of Pb, Bi or Po weren't tested."}, "notes": ["Spin–orbit coupling is left out. Where an edge is made of the levels of Hf, other than s levels, it can change that carrier's mass severalfold, and the other values change with the mass.", "Masses are in electron masses, at the polar phonons' energy from each band edge, and α is the Fröhlich coupling. The model leaves out short-range forces, which can trap a carrier whatever its α.", "The remaining notes are on the crystal's structure and ground state.", "r²SCAN puts Cu's and Ag's filled d levels too high, so such a compound's gap is typically 0.6 to 1.1 eV too narrow, and can close."], "caution": "Some of these results are doubtful; see the notes after them.", "structure": {"cell": {"a": 7.532, "b": 7.59, "c": 10.718}, "sites": [["Ag", "4e", 0, 0.25, 0.6216], ["Sc", "4a", 0, 0, 0], ["Hf", "4c", 0.25, 0.25, 0.25], ["S", "8h", 0, 0.021, 0.2432], ["S", "8i", 0.2313, 0.25, 0.0139]], "relaxed_in": "r²SCAN", "starting_structure": "a calculated one from the Alexandria database"}, "values": {"electron_frohlich_coupling": 0.986, "electron_polaron_binding_meV": 35, "electron_polaron_mass_m_e": 0.44, "hole_frohlich_coupling": 1.19, "hole_polaron_binding_meV": 43, "hole_polaron_mass_m_e": 0.62, "mean_longitudinal_polar_phonon_meV": 35}, "ground_state": {"method": "r²SCAN", "program": "dft", "energy_above_hull_meV_per_atom": 0, "magnetic_order": "none"}, "notes_on_the_results": {"notes": ["ε∞ is 7.66 and ε₀ is 20.4, and 1/ε∞ − 1/ε₀, as a mean over directions, is 0.0808. The longitudinal polar modes that screen most lie between 22 and 45 meV.", "Electrons, at Γ: the conductivity mass is 0.37, and α uses ⟨√m⟩² = 0.38. Summed over the polar modes, α is 0.99, and with a mean phonon of 35 meV the length √(ħ/2mω) is 16.9 Å. The polaron is bound by 35.3 meV, and its mass is 0.44.", "Holes, at Γ: the conductivity mass is 0.46, and α uses ⟨√m⟩² = 0.56. Summed over the polar modes, α is 1.19, and with a mean phonon of 36 meV the length √(ħ/2mω) is 13.7 Å. The polaron is bound by 43.0 meV, and its mass is 0.62. With the band's anisotropy, the coupling is taken to add to the polaron's mass as α = 1.58 would in a round band. By direction and band, the masses run from about 0.20 to 1.7 or more, so one mass stands for them only roughly.", "With so narrow a calculated gap, ε∞ and a light band's mass can be far off, and the polarons' values with them."]}, "run_times": {"this_property": ["r²SCAN DFPT Γ-point phonons, permittivity and Born charges with their ground state (14 atoms, 72 k-points, 6×6×6 k-mesh for the density and further k-points of its own for the field's response): 2.2 min on 16 vCPUs (AMD EPYC).", "r²SCAN single point with band energies (14 atoms, 72 k-points, bands at 56 k-points): 10 s on 16 vCPUs (AMD EPYC).", "Together these used 38 vCPU-minutes."]}}